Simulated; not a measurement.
{"formula": "CuNb13O33", "space_group": "C2/m", "property": "point defect", "of": {"defect": "Cl on O's site", "site": ["O", "4i", 0.1959, 0, 0.5267]}, "method": {"name": "r²SCAN supercell at one k-point, searched from several starting structures in PBEsol, relaxed in VASP, given its energies by single points in our DFT code, corrected for its size, and set against HSE06's band edges", "program": "VASP 6.6.1 for the supercells' structures, with our DFT code for their energies, our DFT code for the band edges and the permittivity, and pydefect 0.10.1 for the correction", "known_error": "Twenty donors' levels were 0.15 eV from measured ones on average, but the seven deeper than 0.1 eV were 0.4 off and the worst 1.4; formation energies were 0.5 eV off for Schottky and Frenkel pairs, nearly all in halides, and a like calculation of neutral oxygen vacancies was 0.8 eV off. All those tests but the oxygen vacancies' had VASP's energies for the supercells, and not our DFT code's. The cells weren't relaxed again in our DFT code, which would usually change the energies only slightly."}, "notes": ["Only the nearest neighbours are listed, so longer bonds may be left out.", "The remaining notes are on the crystal's structure and ground state.", "r²SCAN binds monovalent Cu in oxides too weakly against divalent Cu and the metal, by about 0.1 eV for each Cu atom in our test against measurement. So it makes Cu₂O unstable against CuO and Cu, though the real one is stable.", "r²SCAN puts Cu's and Ag's filled d levels too high, so such a compound's gap is typically 0.8 to 1.5 eV too narrow, and can close."], "caution": "Some of these results are doubtful; see the notes after them.", "structure": {"cell": {"a": 22.619, "b": 3.811, "c": 15.502, "beta": 91.55}, "sites": [["Cu", "2a", 0, 0, 0], ["Nb", "2c", 0, 0, 0.5], ["Nb", "4i", 0.0694, 0, 0.7285], ["Nb", "4i", 0.088, 0, 0.1805], ["Nb", "4i", 0.1389, 0, 0.9665], ["Nb", "4i", 0.156, 0, 0.4082], ["Nb", "4i", 0.2242, 0, 0.6384], ["Nb", "4i", 0.2927, 0, 0.8726], ["O", "2d", 0, 0.5, 0.5], ["O", "4i", 0.0125, 0, 0.2116], ["O", "4i", 0.0345, 0, 0.6198], ["O", "4i", 0.0731, 0, 0.0486], ["O", "4i", 0.0825, 0, 0.4531], ["O", "4i", 0.102, 0, 0.8649], ["O", "4i", 0.129, 0, 0.2896], ["O", "4i", 0.1526, 0, 0.6931], ["O", "4i", 0.1821, 0, 0.113], ["O", "4i", 0.1959, 0, 0.5267], ["O", "4i", 0.2235, 0, 0.9307], ["O", "4i", 0.2512, 0, 0.3624], ["O", "4i", 0.2664, 0, 0.7637], ["O", "4i", 0.3201, 0, 0.5989], ["O", "4i", 0.3456, 0, 0.0028], ["O", "4i", 0.3884, 0, 0.8336], ["O", "4i", 0.4294, 0, 0.2536]], "relaxed_in": "r²SCAN", "starting_structure": "a measured one from the Crystallography Open Database"}, "values": {"host_band_gap_eV": 1.97, "stable_charges": [1, 0], "further_charges_may_be_stable": true, "transition_levels": [{"charges": "+1/0", "above_valence_band_eV": 1.97, "below_conduction_band_eV": 0.0, "kind": "shallow donor"}], "formation_energy_with_fermi_level_at_valence_band_top_eV": {"+1": 0.54, "0": 2.51}, "formation_energy_with_fermi_level_in_mid_gap_eV": 1.53, "growth_for_these_energies": {"favours_the_defect": "most", "chemical_potentials_from_elements_at_0_K_eV": {"Cl": -1.2, "O": -1.54}, "in_equilibrium_with": ["Cl₂ gas at 1000 K and 1 bar", "elemental Cu", "solid CuO from the Materials Project"]}}, "ground_state": {"method": "r²SCAN", "program": "our DFT code", "energy_above_hull_meV_per_atom": 3, "magnetic_order": "none"}, "notes_on_the_results": {"notes": ["By its imaginary polar vibration the perfect crystal would distort at 0 K, and these numbers are for the undistorted form.", "Charges from +1 to −1 were calculated, in a supercell of 141 atoms whose images lie 11.4 Å apart. There, at one mean-value k-point, away from Γ, VASP relaxed 13 defect structures with PBEsol, and then, with r²SCAN, the best at each charge that the defect held. A relaxation stops, often at its first step in the second functional, once it is predicted to gain under 4 meV more in the first or 8 meV in the second, and that gain is counted. One that runs out of steps may have up to 50 meV left. The size correction (after Kumagai and Oba) uses a static permittivity taken as 42 to over 200 by axis. In our DFT code's perturbation theory with r²SCAN a polar vibration is imaginary, at 131i cm⁻¹, so the crystal has no static permittivity of its own, and that vibration is taken as real and very soft. Of three sites it is on the one that is lowest at a charge of +1, by 0.37 and 2.48 eV in PBEsol. Its other charges were started only there, and on another site its levels may differ. Of the 17 sites that O has, only three were calculated.", "Aligned by the mean electrostatic potential, HSE06's valence-band top lies 0.67 eV below r²SCAN's, and its conduction-band bottom 0.26 eV above r²SCAN's, whose gap is 1.04 eV with the supercell's settings. Unless it is said below, a deep level stays put while those edges move, so its depth changes by that edge's shift.", "The formation energies and levels are from single points in our DFT code with r²SCAN, at the same k-point, on the structures that VASP relaxed: the perfect cell's and the defect's at a charge of +1. The elements' energies are our DFT code's too, as the chemical potentials are. The structures, the spins, the orbitals that decide which states count and the band masses are VASP's. So are r²SCAN's own gap and band edges above.", "The level (+1/0) is shallow: no deeper state of its electron was found by a search that began in PBEsol, and a hydrogen-like model with a calculated band mass of 0.83 free-electron masses binds it by under 0.01 eV.", "At a charge of +1, it has 2 Nb at 2.41 to 2.48 Å and 4 O at 2.80 to 2.85 Å, where O had 2 Nb at 1.83 to 2.02 Å and 4 O at 2.74 to 2.81 Å, and lies 0.9 Å off the site.", "These energies put the crystal 3 meV per atom above its competing phases of other formulas, which is within the functional's error, so it is taken as level with them, which narrows the chemical potentials' range or fixes them.", "At a charge of −1 the extra electrons spread widely from each of the search's usual starting structures that settled in PBEsol, whose conduction band lies too low. So four distorted starting structures were relaxed again at a k-point where that band lies 0.26 eV higher. None gave a settled structure with those electrons localised in the gap. A DX centre isn't ruled out.", "Cl₂ and O₂ are taken as no richer than at 1000 K and 1 bar, and all else is at 0 K. The supercell's shape and volume were held, and the strain around this Cl reaches its images, so the formation energies may be too high or too low."]}, "run_times": {"this_property": ["Our DFT code, r²SCAN single point (47 atoms, 20 k-points): 11 s on 16 vCPUs (AMD EPYC).", "Our DFT code, HSE06 single point with band energies (47 atoms, 20 k-points, bands at 3 k-points): 8.5 min on 32 vCPUs (Intel Xeon).", "Our DFT code, r²SCAN single point with band energies (47 atoms, 40 k-points, bands at 4 k-points): 11 s on 16 vCPUs (AMD EPYC).", "Our DFT code, r²SCAN DFPT Γ-point phonons, permittivity and Born charges with their ground state (47 atoms, 40 k-points, further k-points of its own for the field's response): 9.4 min on 16 vCPUs (AMD EPYC).", "pydefect, finite-size charge corrections, 13 runs: 2 to 5 s each on 4 vCPUs (AMD EPYC), summing to 42 s.", "Our DFT code, r²SCAN single point, 2 runs (141 atoms, 1 k-point): 98 s (charged cell) and 2.0 min on 4 vCPUs (Intel Xeon).", "Its runs, timed or not, include those on the perfect crystal, and any on an element, but not those behind its hull of competing phases."]}}